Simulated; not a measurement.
{"formula": "Sc3NiSn2", "space_group": "Pnma", "property": "electric field gradients and quadrupole couplings", "method": {"name": "r²SCAN", "program": "our DFT code", "known_error": "In our tests on 74 crystals, none a known magnet or with a U, 83 quadrupole couplings lay typically 10% from the measured ones, but small ones can be far off, and in four salts with nearly degenerate d orbitals Fe's Mössbauer splittings were mostly 1.6 to 3 times too large."}, "notes": ["The gradients are for atoms at rest. Vzz is the tensor's principal value of largest size. A coupling is the size of eQVzz/h, for the isotope's tabulated quadrupole moment Q (Stone, IAEA, INDC(NDS)-0833, 2021). A site's number counts its element's sites in the structure's order.", "Spin–orbit coupling is left out, which can move the gradients at and beside Sn. In our tests it moved some heavy elements' by next to nothing, and Bi's in Bi₂Se₃ by over half.", "The gradient at Ni is less sure than the known error says. In our repeats of gradients over 0.3 × 10²¹ V/m² that passed our other checks, our DFT code's and VASP's sizes differed by over a quarter at 17 of 48 sites of Ni and 12 of 44 of Ir, against 4% of all others.", "The gradients are those of the magnetic state, whose order, uneven filling of the orbitals or slight distortion can give a site a gradient or an asymmetry that the structure's symmetry forbids. Where it makes a site's atoms differ, the largest is given. An NQR line leaves out the hyperfine field of that order, which would split it."], "caution": "Some of these results are doubtful; see the notes after them.", "values": {"sites": {"Sc1": {"Vzz_1e21_V_per_m2": -1.17, "asymmetry": 0.32, "Vzz_axis": "along c (towards a neighbouring Ni)", "isotope": "45Sc", "quadrupole_coupling_size_MHz": 6.21, "highest_NQR_line_MHz": 1.32}, "Sc2": {"Vzz_1e21_V_per_m2": -1.63, "asymmetry": 0.65, "Vzz_axis": "towards a neighbouring Sn", "isotope": "45Sc", "quadrupole_coupling_size_MHz": 8.65, "highest_NQR_line_MHz": 1.77}, "Sc3": {"Vzz_1e21_V_per_m2": 1.26, "asymmetry": 0.43, "Vzz_axis": "along c", "isotope": "45Sc", "quadrupole_coupling_size_MHz": 6.71, "highest_NQR_line_MHz": 1.41}, "Ni": {"Vzz_1e21_V_per_m2": 4.34, "asymmetry": 0.49, "isotope": "61Ni", "quadrupole_coupling_size_MHz": 17.0, "highest_NQR_line_MHz": 8.83}, "Sn1": {"Vzz_1e21_V_per_m2": 7.25, "asymmetry": 0.22}, "Sn2": {"Vzz_1e21_V_per_m2": 7.28, "asymmetry": 0.64}}}, "structure": {"cell": {"a": 11.392, "b": 4.313, "c": 10.345}, "sites": [["Sc", "4c", 0.0564, 0.25, 0.1431], ["Sc", "4c", 0.2381, 0.25, 0.7982], ["Sc", "4c", 0.3569, 0.25, 0.0678], ["Ni", "4c", 0.1116, 0.25, 0.3995], ["Sn", "4c", 0.0006, 0.25, 0.6701], ["Sn", "4c", 0.321, 0.25, 0.5002]], "relaxed_in": "r²SCAN", "starting_structure": "a calculated one from the Alexandria database"}, "ground_state": {"method": "r²SCAN", "program": "our DFT code", "energy_above_hull_meV_per_atom": 41, "magnetic_order": "ferromagnetic", "kind_of_order_is_decided_in_this_method": false}, "notes_on_the_results": {"notes": ["At Ni, Sn1 and Sn2, a coarser mesh of k-points may change the gradient by up to a quarter, or by 0.04 × 10²¹ V/m² where it is small.", "The remaining notes are on the crystal's structure and ground state.", "The magnetic order is undecided, since the lowest states are too close to rank with confidence. DFT often gives a metal weak moments that the real one lacks, so this one's may not be real."]}, "run_times": {"this_property": ["Our DFT code, r²SCAN single point with electric field gradients, 2 runs (24 atoms, spin-polarised): 64 s (192 k-points) and 1.8 min (400 k-points) on 16 vCPUs (AMD EPYC)."]}}